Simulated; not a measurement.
{"formula": "CeCo12B6", "space_group": "R-3m", "property": "plasma frequency and Fermi velocity", "method": {"name": "r²SCAN", "program": "The DFT code and BoltzTraP2 26.3.1", "known_error": "In our tests on 28 metals, its plasma frequencies missed the measured ones by 13% in the median and were mostly too high, most of all in the magnets Fe and FeSn, at 1.7 and 2.6 times the measured."}, "notes": ["BoltzTraP2 interpolated the bands from 358 irreducible k-points. The sums over the Fermi surface are at 300 K, without spin–orbit coupling. The plasma frequency is Drude's, unscreened. All electrons are taken to have one mean free path λ, which isn't calculated. Correlations that make electrons heavier are left out.", "These are the figures of the magnetic order that is given, and can change much with that order.", "Where Ce's 4f states lie at the Fermi level, their correlation can make the real velocity and plasma frequency far lower.", "The remaining notes are on the crystal's structure and ground state.", "r²SCAN leaves the 4f electron of trivalent Ce at the Fermi level, which can make an insulator a metal. A partly filled 4f shell has several states in r²SCAN, and a calculation can end in one that is up to 0.1 eV per atom above the lowest.", "r²SCAN can give a metal moments that are too large, or that the real one lacks, and can choose the wrong order."], "values": {"plasma_frequency_eV": 2.44, "rms_fermi_velocity_1e5_m_per_s": 2.2, "resistivity_times_mean_free_path_1e-16_ohm_m2": 21.9, "lowest_plasma_frequency_eV": 2.02, "highest_plasma_frequency_eV": 2.63, "resistivity_times_mean_free_path_along_best_axis_1e-16_ohm_m2": 20.8, "resistivity_times_mean_free_path_along_worst_axis_1e-16_ohm_m2": 24.6, "spin_polarisation_of_current_percent": 70}, "structure": {"cell": {"a": 9.389, "c": 7.341}, "sites": [["Ce", "3a", 0, 0, 0], ["Co", "18g", 0.366, 0, 0.5], ["Co", "18h", 0.0908, 0.9092, 0.3667], ["B", "18h", 0.1478, 0.8522, 0.6226]], "relaxed_in": "r²SCAN", "starting_structure": "a calculated one from the Materials Project"}, "ground_state": {"method": "r²SCAN", "program": "dft", "energy_above_hull_meV_per_atom": 0, "magnetic_order": "ferrimagnetic"}, "notes_on_the_results": {"notes": ["The plasma frequency is 2.63 eV in the ab plane and 2.02 along c, with a root mean square of 2.44.", "The resistivity times λ is 20.8 × 10⁻¹⁶ Ω m² in the ab plane and 24.6 along c, with a harmonic mean of 21.9.", "The mean plasma frequency is 2.25 eV for the majority spin and 0.94 eV for the minority spin, which add in squares. In these sums the two spins have 0.19 and 0.28 states per eV and atom, with root-mean-square velocities of 3.19 and 1.10 × 10⁵ m/s. With one relaxation time, the current's spin polarisation is 70%, in favour of the majority spin."]}, "run_times": {"this_property": ["r²SCAN single point with band energies, 6 runs (19 atoms, 540 k-points, spin-polarised): from 70 s (bands at 179 k-points) to 1.9 min (bands at 320 k-points) on 16 vCPUs (AMD EPYC), summing to 9.1 min.", "BoltzTraP2, band interpolation and Boltzmann transport, 3 runs (19 atoms): from 8 s (24 bands, 55 irreducible k-points) to 11 s (27 bands, 358 irreducible k-points) on 4 vCPUs (AMD EPYC), summing to 28 s.", "Together these used 2.5 vCPU-hours."]}}